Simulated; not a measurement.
{"formula": "La5Ga2Sn2", "space_group": "Cmce", "property": "magnetic ground state among collinear orders", "method": {"name": "r²SCAN", "program": "dft", "known_error": "On metals with no moment on V to Ni or in an f shell in our tests, it told rightly whether a magnet has a net moment or is an antiferromagnet in 4 of 7, gave moments to 7 of 18 that have no magnetic order, and made weak magnets' moments several times too large. Its competing phases and elements may have used any of our builds. Put on one zero, their energies agreed within 0.13 meV per atom in nine of ten, but about one magnetic run in fifty ended in another state."}, "notes": ["The values leave out spin–orbit coupling."], "structure": {"cell": {"a": 16.495, "b": 8.373, "c": 8.349}, "sites": [["La", "4a", 0, 0, 0], ["La", "16g", 0.1374, 0.1765, 0.3279], ["Ga", "8f", 0, 0.1124, 0.612], ["Sn", "8d", 0.206, 0, 0]], "relaxed_in": "r²SCAN", "starting_structure": "a calculated one from the Alexandria database"}, "values": {"magnetic_order": "none", "kind_of_order_is_decided_in_this_method": true, "net_moment_μB_per_formula_unit": 0.0}, "ground_state": {"method": "r²SCAN", "program": "dft", "energy_above_hull_meV_per_atom": 59}, "notes_on_the_results": {"notes": ["No lower state came from starting with parallel spins."]}}